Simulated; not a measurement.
{"formula": "KBiCdBr6", "space_group": "P-31c", "property": "orbital make-up of the electronic states", "method": {"name": "r²SCAN+rVV10, with Löwdin's projections of the states", "program": "our DFT code", "known_error": "In our tests on 61 crystals, our DFT code and VASP agreed within 0.05 eV on a centre and 1 point on a share nine times in ten, but another choice of orbitals often changes a share by 10 to 60% of itself, and typically moves a centre by 0.1 eV, or by 0.3 for an early metal's d and 0.7 for a metal's p."}, "notes": ["Our DFT code projects the states on free atoms' orbitals, made orthogonal by Löwdin's method, and our own script averages over energy, so counts and shares are approximate.", "A shell's centre is the mean energy of the middle 80% of its filled states, over all its element's atoms, and its marks are the means around their 10% and 90% points. Its count includes its share of the bonds, so a formally empty shell has one too.", "In our tests against measurement (in arXiv:1505.05245 and arXiv:2007.11150), r²SCAN put the d states of Zn and Cd 1.6 to 3.2 eV too high.", "Energies are from the valence-band top, and states are counted down to −17 eV. A shell may have gaps between its marks, so its centre is a mean and needn't be a level. Weight in a distant band can pull a mark far out, and the centre too.", "The shares of the highest filled and the lowest empty state are means over any states that are degenerate with them. Those within 0.3 eV can differ, since a flatter band nearby can outweigh that state.", "The rest of the states lies in shells that aren't named, such as most elements' outer s, or in no orbital, as between the atoms. Most metals' empty p shells aren't projected on, so their neighbours' counts and shares take in part of that weight.", "These states are calculated without spin–orbit coupling, which would split Bi 6p and Br 4p.", "The remaining notes are on the crystal's structure and ground state.", "Without spin–orbit coupling, the gap in r²SCAN+rVV10 of a compound of Pb, Bi or Po can be far wider than the real one, as it is in PbTe and Bi₂Te₃.", "With spin–orbit coupling a gap in r²SCAN+rVV10 is usually too narrow, so it needn't be nearer the real one than the gap without."], "structure": {"cell": {"a": 7.257, "c": 13.783}, "sites": [["K", "2b", 0, 0, 0], ["Bi", "2c", "1/3", "2/3", 0.25], ["Cd", "2d", "2/3", "1/3", 0.25], ["Br", "12i", 0.0097, 0.3731, 0.6315]], "relaxed_in": "r²SCAN+rVV10", "starting_structure": "a calculated one from the Alexandria database"}, "values": {"filled_shells": {"K 3p": {"electrons_per_atom": 6.0, "centre_eV": -11.88, "lower_mark_eV": -11.9, "upper_mark_eV": -11.8}, "Bi 6s": {"electrons_per_atom": 2.0, "centre_eV": -9.09, "lower_mark_eV": -12.3, "upper_mark_eV": -2.5}, "Bi 6p": {"electrons_per_atom": 2.0, "centre_eV": null, "lower_mark_eV": null, "upper_mark_eV": -2.3}, "Cd 4d": {"electrons_per_atom": 10.0, "centre_eV": -6.99, "lower_mark_eV": -7.1, "upper_mark_eV": -6.9}, "Br 4p": {"electrons_per_atom": 5.5, "centre_eV": -1.26, "lower_mark_eV": -3.0, "upper_mark_eV": -0.3}}, "shares_within_0.3_eV_of_the_valence_band_top_percent": {"Br 4p": 88, "Bi 6s": 11, "the rest": 1}, "shares_within_0.3_eV_of_the_conduction_band_bottom_percent": {"Bi 6p": 56, "Br 4p": 26, "the rest": 18}, "shares_of_the_highest_filled_state_percent": {"Br 4p": 88, "Bi 6s": 11, "the rest": 1}, "shares_of_the_lowest_empty_state_percent": {"Bi 6p": 49, "Br 4p": 22, "the rest": 30}}, "ground_state": {"method": "r²SCAN+rVV10", "program": "our DFT code", "energy_above_hull_meV_per_atom": 23, "magnetic_order": "none"}, "notes_on_the_results": {"notes": ["Part of Bi 6p lies far down, among the s bands, which pull its lower mark down to −12.5 eV, and can pull its centre too, which comes out at −3.71 eV, so neither is given as a value.", "The highest energy at which K 3p holds most of the states is −11.82 eV, and the next band begins 2.30 eV above that."]}, "run_times": {"this_property": ["Our DFT code, r²SCAN+rVV10 single point with density of states (18 atoms, 48 k-points, 324-point k-mesh for the density of states): 30 s on 16 vCPUs (Intel Xeon)."]}}